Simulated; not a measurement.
{"formula": "C4H10CoKN2O7", "space_group": "P2/c", "property": "effective masses", "method": {"name": "r²SCAN+U+rVV10 without spin–orbit coupling or phonons, as the bare bands' conductivity masses, averaged over each edge's carriers at 300 K", "program": "The DFT code and BoltzTraP2 26.3.1"}, "notes": ["A carrier's mass is the harmonic mean over directions.", "The distance to the next band is the least at one k-point, among the states within 0.1 eV of the edge.", "A density-of-states mass gives the effective density of states at 300 K, and can lie under the conductivity mass where a band isn't parabolic.", "Values are capped at 50 mₑ. A heavier mass is only rough, and the interpolation's noise can make it far too light.", "Coordinates of k are in the reciprocal axes of the conventional cell.", "The remaining notes are on the crystal's structure and ground state.", "In a compound of low-spin Fe, Co or Ni without moments, the gap in r²SCAN+U+rVV10 can be too wide as well as too narrow."], "caution": "Some of these results are doubtful; see the notes after them.", "values": {"electron_mass_mₑ": "over 50", "electron_masses_by_direction_mₑ": {"along b": 46, "at 6° from c": "over 50", "at 6° from the normal to the bc plane": "over 50"}, "electron_mass_within_layers_mₑ": "over 50", "electron_density_of_states_mass_mₑ": 24, "effective_density_of_conduction_states_at_300_K_per_cm3": 3e+21, "conduction_bottom_at": "zone-boundary point k = (0, 0.5, 0)", "distance_to_the_next_conduction_band_eV": 0.0, "hole_mass_mₑ": 5.3, "hole_masses_by_direction_mₑ": {"at 17° from the normal to the bc plane": 3.3, "along b": 4.5, "at 17° from c": 23}, "hole_mass_within_layers_mₑ": 5.8, "hole_density_of_states_mass_mₑ": 5.5, "effective_density_of_valence_states_at_300_K_per_cm3": 3.2e+20, "valence_top_at": "zone-boundary point k = (0, 0.5, 0)", "distance_to_the_next_valence_band_eV": 0.0}, "structure": {"cell": {"a": 8.133, "b": 7.329, "c": 9.657, "beta": 124.13}, "sites": [["K", "2e", 0, 0.1784, 0.25], ["Co", "2f", 0.5, 0.0081, 0.25], ["C", "4g", 0.2052, 0.1524, 0.6248], ["C", "4g", 0.4809, 0.3757, 0.1638], ["O", "2e", 0, 0.5296, 0.25], ["O", "4g", 0.0426, 0.2332, 0.5528], ["O", "4g", 0.2666, 0.0348, 0.7472], ["O", "4g", 0.3328, 0.1707, 0.5844], ["N", "4g", 0.3814, 0.2005, 0.0835], ["H", "4g", 0.0157, 0.3893, 0.6782], ["H", "4g", 0.2326, 0.2085, 0.035], ["H", "4g", 0.3915, 0.1696, -0.0146], ["H", "4g", 0.3905, 0.4925, 0.0898], ["H", "4g", 0.3786, 0.3809, 0.3266]], "relaxed_in": "r²SCAN+U+rVV10 (U = 2.3 eV on Co)", "starting_structure": "a measured one from the Crystallography Open Database"}, "ground_state": {"method": "r²SCAN+U+rVV10", "program": "dft", "energy_above_hull_meV_per_atom": 80, "magnetic_order": "none"}, "notes_on_the_results": {"notes": ["Electrons, whose edge lies at the zone-boundary point k = (0, 0.5, 0): 45.5 mₑ along b, 64 at 6° from c and 220 at 6° from the normal to the bc plane, with a harmonic mean of 71. Within the layers the mass runs from 63 mₑ at 6° from c to 220 at 6° from the normal to the bc plane, with a harmonic mean of 99. Their density-of-states mass, with all bands and valleys, is 24.3 mₑ. At the edge's own wavevector, the next band lies 0.02 eV higher. Among the states within 0.1 eV of the edge, that vertical distance falls to zero.", "The remaining notes are on the crystal's structure and ground state.", "The lowest calculated mixture of competing phases rests on the fitted energy of Co, with which that metal's compounds are usually off by 0.1 eV for each of its atoms, and seldom by over 0.3. Alloys and other metal-rich compounds of Co are left out in r²SCAN+U+rVV10, and one of them might lower the mixture."], "on_the_method": {"known_error": "We have no test on bands as narrow as its electrons' and holes', whose masses depend strongly on the functional and the U, and whose real carriers often hop as small polarons."}}, "run_times": {"this_property": ["r²SCAN+U+rVV10 single point with band energies, 5 runs (50 atoms, 90 k-points): from 27 s (bands at 39 k-points) to 2.0 min (bands at 320 k-points) on 16 vCPUs (Intel Xeon), summing to 5.6 min.", "BoltzTraP2, band interpolation and Boltzmann transport (50 atoms, 10 bands, 314 irreducible k-points): 6 s on 4 vCPUs (AMD EPYC).", "Together these used 90 vCPU-minutes."]}}